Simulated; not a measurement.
{"formula": "La7Ru2Ge2", "space_group": "Imm2", "property": "Mössbauer parameters", "of": {"nucleus": "99Ru"}, "method": {"name": "r²SCAN", "program": "dft", "known_error": "In our tests its isomer shifts missed 11 measured ones by 0.06 mm/s on average, of a range of 1.9."}, "notes": ["The parameters are for atoms at rest. Velocities are for the γ ray of 89.4 keV. The coupling is eQVzz, for the excited level's tabulated quadrupole moment Q of +231 mb (Stone, IAEA, INDC(NDS)-0833, 2021). A site's number counts its element's sites in the structure's order.", "The isomer shift is against Ru metal, from the density at the nucleus by a straight line that is fitted to the measured shifts of 11 sites. Four of those are complex ions, which we calculated in salts of our own choice. We haven't compared this nucleus's calculated couplings with measured ones."], "structure": {"cell": {"a": 4.447, "b": 14.524, "c": 9.721}, "sites": [["La", "2a", 0, 0, 0], ["La", "4d", 0, 0.105, 0.4072], ["La", "4d", 0, 0.3201, 0.6499], ["La", "4d", 0, 0.3759, 0.2268], ["Ru", "2a", 0, 0, 0.6689], ["Ru", "2b", 0, 0.5, 0.6945], ["Ge", "4d", 0, 0.2325, 0.947]], "relaxed_in": "r²SCAN", "starting_structure": "a calculated one from the Alexandria database"}, "values": {"sites": {"Ru1": {"isomer_shift_mm_per_s": 0.3, "quadrupole_coupling_mm_per_s": -0.35, "Vzz_1e21_V_per_m2": -4.52, "asymmetry": 0.56, "Vzz_axis": "along c (towards a neighbouring La)"}, "Ru2": {"isomer_shift_mm_per_s": 0.16, "quadrupole_coupling_mm_per_s": 1.07, "Vzz_1e21_V_per_m2": 13.8, "asymmetry": 0.25, "Vzz_axis": "along b (towards a neighbouring La)"}}, "mean_isomer_shift_mm_per_s": 0.23}, "ground_state": {"method": "r²SCAN", "program": "dft", "energy_above_hull_meV_per_atom": 97, "magnetic_order": "none"}, "notes_on_the_results": {"notes": ["By Löwdin's projections, Ru1's d orbitals hold 7.51 electrons, and dxy + dx²−y² − (dxz + dyz)/2 − dz² is +0.05, with z along the axis of Vzz; Ru2's d orbitals hold 7.51 electrons, and dxy + dx²−y² − (dxz + dyz)/2 − dz² is +0.05, with z along the axis of Vzz. These counts move charge from anions to cations, so they compare only between sites with like neighbours, and to about 0.03 electron. A positive imbalance makes Vzz more positive, but uneven p orbitals, which aren't counted, often outweigh it."]}, "run_times": {"this_property": ["r²SCAN single point with electric field gradients (11 atoms, 675 k-points): 51 s on 16 vCPUs (Intel Xeon).", "r²SCAN single point with electric field gradients (11 atoms, 288 k-points): 44 s on 4 vCPUs (AMD EPYC).", "r²SCAN single point (11 atoms, 288 k-points): 68 s on 4 vCPUs (AMD EPYC).", "Together these used 21 vCPU-minutes."]}}